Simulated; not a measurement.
{"formula": "Sr2CdWO6", "space_group": "Fm-3m", "property": "band gap under pressure", "method": {"name": "r²SCAN, from cells of slightly less and more volume with the shape and atoms relaxed, at 0 K", "program": "dft", "known_error": "In our tests of r²SCAN on nine mostly stiff crystals without moments, the gap's dE/d ln V was on average 1.0 eV from the measured one and its dE/dP 7 meV per GPa, though a soft crystal's error per GPa can be many times that."}, "notes": ["The slopes leave out spin–orbit coupling, which can change them.", "The remaining notes are on the crystal's structure and ground state.", "A real form can lie above another if it is made at high pressure or temperature. DFT can also misrank two forms, as r²SCAN puts rutile above anatase, and hcp Co above bcc.", "In a wide-gap oxide of Ti, V, Nb, Ta, Mo or W, the gap in r²SCAN is typically 0 to 15% below the measured edge of absorption, by our tests.", "With spin–orbit coupling a gap in r²SCAN is usually too narrow, so it needn't be nearer the real one than the gap without."], "caution": "The crystal's structure or ground state is in some doubt; see the notes after the results.", "values": {"gap_slope_with_pressure_meV_per_GPa": -16.3, "gap_slope_with_log_volume_eV": 2.3, "least_direct_gap_slope_with_log_volume_eV": 2.0, "hydrostatic_bulk_modulus_GPa": 141}, "structure": {"cell": {"a": 8.227}, "sites": [["Sr", "8c", 0.25, 0.25, 0.25], ["Cd", "4a", 0, 0, 0], ["W", "4b", 0.5, 0.5, 0.5], ["O", "24e", 0.2682, 0, 0]], "relaxed_in": "r²SCAN", "starting_structure": "a calculated one from the Materials Project"}, "ground_state": {"method": "r²SCAN", "program": "dft", "energy_above_hull_meV_per_atom": 69, "band_gap_eV": 3.41, "band_gap_with_spin_orbit_eV": 3.29, "magnetic_order": "none"}, "notes_on_the_results": {"notes": ["With 2% less and more volume (steps of 0.02 in ln V), and the shape and atoms relaxed, the pressure changes by +2.96 and −2.69 GPa, which is a bulk modulus of 141 GPa.", "The r²SCAN gap changes by −49 meV when squeezed and by +44 meV when stretched, so dE/d ln V is 2.30 eV and dE/dP is −16.3 meV per GPa.", "The least direct gap changes by −42 meV when squeezed and by +37 meV when stretched, so its dE/d ln V is 2.00 eV and its dE/dP is −14.1 meV per GPa.", "The remaining notes are on the crystal's structure and ground state.", "The crystal lies 69 meV per atom above another structure of this formula, one from the Materials Project in space group P2_1/c."]}, "run_times": {"this_property": ["r²SCAN relaxation in a fixed cell, 3 runs (10 atoms, 7×7×7 k-mesh): from 6 s (1 step) to 8 s (3 steps) on 4 vCPUs (AMD EPYC), summing to 22 s.", "r²SCAN single point with band energies, 3 runs (10 atoms, 4×4×4 k-mesh, bands at 24 k-points): 5 s each on 4 vCPUs (AMD EPYC), summing to 15 s.", "Together these used 2.5 vCPU-minutes."]}}